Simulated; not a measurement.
{"formula": "KCaBeCl5", "space_group": "C2/c", "property": "band gap", "method": {"name": "HSE06, without phonons or spin–orbit coupling, but for the values that name the coupling", "program": "dft"}, "notes": ["Coordinates of k are in the reciprocal axes of the conventional cell."], "values": {"band_gap_eV": 7.1, "gap_type": "direct", "valence_top_at": "Γ", "conduction_bottom_at": "Γ", "least_direct_gap_eV": 7.1, "band_gap_with_spin_orbit_eV": 7.09}, "structure": {"cell": {"a": 8.607, "b": 11.45, "c": 9.353, "beta": 114.03}, "sites": [["K", "4e", 0, 0.3559, 0.25], ["Ca", "4a", 0, 0, 0], ["Be", "4e", 0, 0.6871, 0.25], ["Cl", "4e", 0, 0.0977, 0.25], ["Cl", "8f", 0.1189, 0.2132, 0.6446], ["Cl", "8f", 0.1686, 0.4169, 0.9225]], "relaxed_in": "r²SCAN+rVV10", "starting_structure": "a calculated one from the Alexandria database"}, "ground_state": {"method": "r²SCAN+rVV10", "program": "dft", "energy_above_hull_meV_per_atom": 34, "band_gap_eV": 6.3, "magnetic_order": "none"}, "notes_on_the_results": {"notes": ["The valence bands are as high at a point near k = (0, 0.26, 0), to within 0.01 eV.", "The gap with spin–orbit coupling is HSE06's, less the 0.01 eV that the coupling takes from the gap in r²SCAN on this structure."], "on_the_method": {"known_error": "In our tests on 19 halides to which it gave over 6 eV, HSE06 was 2 eV narrower than the measured gap on average."}}, "run_times": {"this_property": ["HSE06 single point with band energies (16 atoms, 18 k-points, bands at 5 k-points): 63 s on 16 vCPUs (Intel Xeon).", "r²SCAN single point (16 atoms, 24 k-points): 16 s on 4 vCPUs (Intel Xeon).", "r²SCAN single point (16 atoms, 100 k-points): 10 s on 16 vCPUs (Intel Xeon).", "r²SCAN single point with band energies (16 atoms, 24 k-points, bands at 73 k-points): 12 s on 16 vCPUs (Intel Xeon).", "r²SCAN single point with band energies (16 atoms, 24 k-points, bands at 14 k-points): 17 s on 4 vCPUs (Intel Xeon).", "r²SCAN+SOC single point with band energies (16 atoms, 24 k-points, with a search for the band edges over many further k-points): 39 s on 16 vCPUs (Intel Xeon).", "Together these used 35 vCPU-minutes.", "Of these, the runs added for a study of the band edges with spin–orbit coupling (methods run: r²SCAN, r²SCAN+SOC) used 18 vCPU-minutes.", "A calculation may also rest on runs that weren't added for it."]}}